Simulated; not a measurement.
{"formula": "Ca2TeBr2", "space_group": "P-3m1", "property": "refractive index and optical absorption", "method": {"name": "r²SCAN+rVV10 by independent particles, moved to HSE06's gap, without excitons, local fields, phonons or spin–orbit coupling", "program": "dft", "known_error": "In our tests on 54 crystals with direct gaps over 1.2 eV, it missed the refractive index measured below the gap by 3% on average, while Abbe numbers were about a quarter too high, and absorption near the edge was often only half the measured."}, "notes": ["Local fields would lower the index and the absorption most for light polarised perpendicular to its layers. In our tests on four layered semiconductors, that index less the one within the layers was 0.2 to 0.6 too high, so a large birefringence may be half the real one, and a small one many times too small or of the wrong sign. If p, d or f levels of Te form a band edge, spin–orbit coupling mixes them, which can shrink the spread between polarisations.", "The onsets share the error of HSE06's gap. In our tests on 150 semiconductors to which it gave 1 to 4 eV, HSE06 missed the measured gap by 0.3 eV on average, and was up to about 1 eV too narrow in ionic ones.", "The remaining notes are on the crystal's structure and ground state.", "The gap in r²SCAN+rVV10 is typically 20 to 30% too narrow, by our tests.", "With spin–orbit coupling a gap in r²SCAN+rVV10 is usually too narrow, so it needn't be nearer the real one than the gap without."], "caution": "Some of these results are doubtful; see the notes after them.", "values": {"refractive_index_at_long_wavelengths": 2.04, "electronic_permittivity": 4.16, "refractive_index_at_589_nm": 2.12, "refractive_index_at_589_nm_by_polarisation": {"across c": 2.14, "along c": 2.09}, "birefringence_at_long_wavelengths": 0.038, "birefringence_at_589_nm": 0.052, "abbe_number": 17, "onset_of_direct_absorption_at_1_per_μm_eV": 4.08, "onset_above_band_gap_eV": 0.68, "onset_of_direct_absorption_at_10_per_μm_eV": 4.15, "direct_absorption_at_589_nm_per_μm": 0, "efficiency_of_an_ideal_solar_cell_0.5_μm_thick_by_direct_absorption_percent": 0.0}, "structure": {"cell": {"a": 4.376, "c": 9.704}, "sites": [["Ca", "2d", "1/3", "2/3", 0.1945], ["Te", "1a", 0, 0, 0], ["Br", "2d", "1/3", "2/3", 0.6552]], "relaxed_in": "r²SCAN+rVV10", "starting_structure": "a calculated one from the Alexandria database"}, "ground_state": {"method": "r²SCAN+rVV10", "program": "dft", "energy_above_hull_meV_per_atom": 11, "magnetic_order": "none"}, "notes_on_the_results": {"notes": ["Every transition is moved up by 0.47 eV, which makes the least direct gap 4.08 eV, as in HSE06. The band gap in HSE06 is 3.39 eV, and without phonons nothing is absorbed between the two.", "The transition across r²SCAN+rVV10's least direct gap, at M, is allowed: its Kane energy 2|p|²/m is 2.35 eV, as a mean over polarisations (3.5 across c and 0.00 along c).", "Some polarisation reaches 1 per μm at 4.08 eV, and at 4.46 eV all of them do, a spread of 0.39 eV. By axis, it is first reached at 4.08 eV across c and 4.46 eV along c.", "Up to 11 eV, the mean ε₂, smoothed by 0.1 eV, has peaks of 4.3 at 4.4 eV, 6.9 at 7.1 eV and 4.0 at 8.4 eV.", "Spin–orbit coupling, which is left out, narrows the least direct gap by 0.28 eV, and may move the onsets by as much."]}, "run_times": {"this_property": ["HSE06 single point with band energies (5 atoms, 81 k-points, bands at 3 k-points): 13 s on 16 vCPUs (Intel Xeon).", "r²SCAN+rVV10 single point with independent-particle optics (5 atoms, 144 k-points, 64 bands, k·p interpolation between the k-points): 20 s on 4 vCPUs (Intel Xeon).", "r²SCAN+rVV10 single point with independent-particle optics (5 atoms, 144 k-points, 1 k-point for the optics, 24 empty bands): 10 s on 4 vCPUs (Intel Xeon).", "Together these used 5.5 vCPU-minutes."]}}